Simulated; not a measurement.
{"formula": "CoAs3", "space_group": "Im-3", "property": "the gap's shift by zero-point motion and by warming, and its slope", "method": {"name": "the gap with temperature, starting from the crystal as relaxed in r²SCAN", "program": "VASP 6.6.1; our DFT code; the learned potential PET-OMAD; the learned potential PET-MAD", "settings": {"functional": "r2SCAN"}, "run_in": "r²SCAN", "in_general": "Second-order perturbation theory (Allen, Heine and Cardona, non-adiabatic) shifts the ground state's band edges by PBEsol's or r²SCAN's harmonic phonons, corrected for long polar waves. Thermal expansion comes from a learned potential, which relaxes the crystal itself, and its effect from the ground state's method. Anharmonicity, spin–orbit coupling and excitons are omitted. PBE's zero-point shifts mostly lie within 25% of measured ones (Miglio and others, 2020), and slopes are usually too gentle. A run that names no functional takes r²SCAN where the tool allows that for the crystal, and otherwise PBEsol. In our tests on 15 crystals, r²SCAN's zero-point shifts were 40% over measured ones at the median. PBEsol's shifts are ABINIT's or Quantum ESPRESSO 7.5's, with our own pseudopotentials. r²SCAN's are VASP's, from displaced supercells. Our scripts join the sums and work out α, the expansion, supercells' force constants and, outside ABINIT, the longest waves."}, "values": {"zero-point_shift_of_the_gap_with_r²SCAN's_phonons_in_meV": null, "shift_of_the_gap_at_300_K_from_the_static_crystal's_with_r²SCAN's_phonons_in_meV": null, "change_of_the_gap_with_temperature_near_300_K_with_r²SCAN's_phonons_in_meV/K": null, "change_of_the_gap_with_temperature_near_300_K_at_a_fixed_lattice_with_r²SCAN's_phonons_in_meV/K": null, "zero-point_shift_of_the_gap_at_a_fixed_lattice_with_r²SCAN's_phonons_in_meV": null, "shift_of_the_gap_at_300_K_at_a_fixed_lattice_with_r²SCAN's_phonons_in_meV": null, "band_gap_at_300_K_with_r²SCAN's_phonons_in_eV": null, "Fröhlich_coupling_α_of_the_more_strongly_coupled_carrier_with_r²SCAN's_phonons": null}, "structure": {"cell": {"a": 8.201}, "sites": [["Co", "8c", 0.25, 0.25, 0.25], ["As", "24g", 0, 0.1507, 0.3418]], "relaxed_in": "r²SCAN", "starting_structure": "a measured one from the Crystallography Open Database"}, "notes_on_the_results": {"notes": ["The gap with temperature, by the non-adiabatic theory of Allen, Heine and Cardona in VASP, with r²SCAN's electrons and harmonic phonons in the ground state's own cell: no result. The long polar waves need the crystal's Born charges, which couldn't be had. The response to a field didn't converge with the k-points."]}, "run_times": {"this_calculation": ["Our DFT code, r²SCAN single point, 8 runs (16 atoms, 6×6×6 k-mesh): 11 to 12 s each on 4 vCPUs (AMD EPYC), summing to 90 s.", "Our DFT code, r²SCAN DFPT permittivity and Born charges with their ground state (16 atoms, 6×6×6 k-mesh, 10×10×10 k-mesh for the field's response in a reduced basis): 3.8 min on 16 vCPUs (AMD EPYC).", "Our DFT code, r²SCAN DFPT permittivity and Born charges with their ground state (16 atoms, 500 k-points, 720-point k-mesh for the field's response in a reduced basis): 7.3 min on 32 vCPUs (AMD EPYC).", "The learned potential PET-OMAD, relaxation, and quasi-harmonic phonons in supercells (16-atom unit cell): 1.8 min on 4 vCPUs (AMD EPYC).", "Our DFT code, r²SCAN single point with band energies, 7 runs (16 atoms, 5×5×5 k-mesh, bands at 35 k-points): 21 to 22 s each on 4 vCPUs (AMD EPYC), summing to 2.5 min.", "The learned potential PET-MAD, relaxation, and quasi-harmonic phonons in supercells (16-atom unit cell): 1.8 min on 4 vCPUs (AMD EPYC).", "Together these used 5.4 vCPU-hours."]}}